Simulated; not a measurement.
{"step": "MoOI* → MoO* + I*", "face": "Mo(111)", "about": "Part of a network of reactions for the thermal atomic layer deposition of Mo on itself. The slab was cut from the crystal at rev-vdW-DF2's lattice (a = 3.149 Å), and is 9.7 Å thick, with its lowest 50% of atoms held. In rev-vdW-DF2 its surface energy is 8% above that of the lowest face that was tried, (110). In rev-vdW-DF2's tests of this slab with Cl, CO and an adatom, a finer k-mesh than the energies' moved an energy of adsorption by up to 0.03 eV (1.5%), a wider cell (where the site was the same) by 0.010 eV (0.6%), and more held layers by 0.06 eV (3.7%), where the percentages are of those energies' mean size.", "method": "Plane-wave PAW DFT in our DFT code. rev-vdW-DF2 made the structures and vibrations, from starts that learned potentials proposed, and r²SCAN+rVV10, optB88-vdW and RPBE are single points on those structures. optB88-vdW is close kin to rev-vdW-DF2, so their agreement shows little, and RPBE has no dispersion, so it binds large fragments too weakly. A star marks what is adsorbed. Each fragment is alone in its cell on a clean face, where a film that grows is crowded and rough. Energies are electronic, with no zero-point energy unless they say so. The slab is Mo84, with its lowest 42 atoms held, in a cell of 1.20 nm² by 25 Å, with a dipole correction. Its k-mesh is 2×2 shifted for structures and 3×3 shifted for energies, which are extrapolated from a Gaussian smearing of 0.2 eV. Each energy had a search for lower electronic states. rev-vdW-DF2's also tested for a magnet, and the other methods have spin only where it found one. Wavenumbers are with the slab held still, so by the reduced mass the stretch of a bond to one of its atoms is too low, by up to about half where that atom is much the lighter. Reactants and products are each at their lowest found, and apart, from runs that aren't among those timed here. Atoms count as bonded within 1.22 times the sum of their covalent radii plus 0.1 Å, and hollows of different stacking aren't told apart.", "search": "The learned potential PET-MAD began 18 scans and 40 guesses with the bonds half made, and refined the lowest, which it also tried at 24 other places. Another learned potential climbed from 32 copies of the lowest tops. DFT tried 2 of the lowest paths, and a lower one may exist. Moves between sites and conformers are taken to be faster than the step. One calculator jumped between all these structures, which is the likely cause of any warning on its trajectory's energy.", "known_errors": ["Against 15 barriers of small molecules on Ru, Rh, Ir and NiAl, derived from measurements (three are those of functionals that match molecular beams, one of them RPBE), the mean absolute error was 0.41 eV (46% of the mean size) in rev-vdW-DF2, 0.50 (55%) in r²SCAN+rVV10, 0.35 (39%) in optB88-vdW and 0.16 (18%) in RPBE. On average rev-vdW-DF2 put the 7 from the gas 0.56 eV (77%) too low, the 5 splittings on the surface 0.29 eV (31%) too low and the 3 recombinations 0.28 eV (22%) too high. In rev-vdW-DF2, 29 differences between them of over 0.2 eV (0.87 on average) were 58% off, and 86% had the right sign. So rev-vdW-DF2 missed our pass mark (0.2 eV and 25%, with differences under 50% off and 85% right in sign). RPBE met it. Trends between faces are barely tested. No measured case had a halogen, a precursor or a large ligand, or was on Mo or a silicide.", "In all 26 whole reactions that were checked against tabulated enthalpies (of metal halides, carbonyls and RuO₄), all four methods put the way from the gaseous precursor to the film too far uphill, by a mean 1.6 to 1.9 eV a molecule (47% to 57% of the mean size). Their spread doesn't show this error, and how it's shared among the steps is unknown.", "A random 162 steps were searched again on PET-MAD alone, about three times as hard and from another seed. In rev-vdW-DF2 its top was over 0.1 eV lower (about 14% of a typical barrier) in 24, and that much higher in 11. Only 10 of the lower ones were converged saddles that lead to the products, and those were at most 0.5 eV lower.", "As a test of the program alone, VASP made r²SCAN+rVV10 single points on the same structures for 1099 steps of smaller fragments without spin. Its barriers differed from our DFT code's by a mean 0.004 eV (0.6% of their mean size), and by at most 0.03."], "outcome": "The top is a saddle that was converged on DFT's forces, with a negative curvature along its mode. DFT relaxations from its two sides gave the structures before and after it. Those could stop at 0.05 eV/Å, so either may be a shelf and no true minimum.", "top_above_the_reactants_eV": {"rev-vdW-DF2": 0.54, "r²SCAN+rVV10": 0.58, "optB88-vdW": 0.53, "RPBE": 0.72, "range": "0.19 eV, 32% of their mean size (0.05 eV without RPBE)"}, "reaction_energy_eV": {"rev-vdW-DF2": -0.05, "r²SCAN+rVV10": -0.07, "optB88-vdW": -0.09, "RPBE": -0.11, "range": "0.06 eV, of values near zero (0.04 eV without RPBE)", "signs": "agree"}, "rates": {"about": "By transition-state theory, at kT/h over the highest in free energy of the top and the two sides, with no tunnelling, diffusion or count of equivalent paths. Where two fragments meet, a constant is per site, and is to be multiplied by both coverages. The adsorbate's atoms vibrate harmonically on a rigid slab, with imaginary modes and those under 50 cm⁻¹ raised to that, which understates the entropy of what is loosely bound.", "°C": [200, 300, 400], "forward": {"rev-vdW-DF2_zero_point_change_to_the_top_eV": -0.01, "rev-vdW-DF2_prefactor_over_the_top_at_300_°C_per_s": "1.3e+12", "log10_rate_constant_per_s": {"rev-vdW-DF2": [6.5, 7.5, 8.2], "r²SCAN+rVV10": [6.0, 7.1, 7.9], "optB88-vdW": [6.6, 7.5, 8.2], "RPBE": [4.5, 5.9, 6.8], "range": [2.1, 1.6, 1.4], "range_without_RPBE": [0.6, 0.4, 0.3]}}, "backward": {"rev-vdW-DF2_zero_point_change_to_the_top_eV": -0.01, "rev-vdW-DF2_prefactor_over_the_top_at_300_°C_per_s": "1.3e+12", "log10_rate_constant_per_s": {"rev-vdW-DF2": [5.9, 7.0, 7.8], "r²SCAN+rVV10": [5.3, 6.5, 7.3], "optB88-vdW": [5.6, 6.8, 7.6], "RPBE": [3.4, 4.9, 6.0], "range": [2.5, 2.1, 1.8], "range_without_RPBE": [0.6, 0.5, 0.5]}}}, "in_rev-vdW-DF2": {"apart": {"MoOI*": "Mo to 7 Mo; I to 3 Mo; O to 1 Mo", "MoO*": "Mo to 7 Mo; O to 1 Mo", "I*": "I to 3 Mo"}, "along_the_path": {"before": {"eV_against_the_top_on_the_structures_mesh": -0.26, "parting_Mo1–I2_Å": 3.15, "bonded": "Mo to 7 Mo; I to 3 Mo; O to 2 Mo"}, "top": {"eV_against_the_top_on_the_structures_mesh": 0.0, "parting_Mo1–I2_Å": 4.29, "bonded": "Mo to 7 Mo; I to 4 Mo; O to 2 Mo"}, "after": {"eV_against_the_top_on_the_structures_mesh": -0.02, "parting_Mo1–I2_Å": 4.56, "bonded": "Mo to 7 Mo; I to 4 Mo; O to 2 Mo"}}, "at_the_top": {"bonds_to_the_slab_Å": {"Mo1–Mo(s)": [2.42, 2.61, 2.7, 2.83, 2.98, 3.0, 3.09], "I2–Mo(s)": [2.93, 2.95, 3.25, 3.4], "O3–Mo(s)": [2.05, 2.16]}, "own_bonds_Å": {"Mo1–O3": 2.0}, "bader_charge_e": -1.22, "bader_charges_e": {"Mo1": 0.3, "I2": -0.44, "O3": -1.09}, "work_function_eV": {"clean": 4.27, "with_it": 4.34}, "d_band_centre_of_the_bonded_atoms_when_clean_eV": -0.17, "largest_move_of_a_slab_atom_Å": 0.16, "wavenumbers_cm-1": "31i 68 81 116 129 195 239 357 493", "structure_Å": "Mo1 0.00 0.00 0.86; I2 2.98 -2.95 1.79; O3 -1.90 -0.49 1.27; Mo(s) 0.03 -0.10 -1.56; Mo(s) 1.76 1.87 -0.68; Mo(s) -2.59 0.38 -0.58; Mo(s) 0.86 -2.55 -0.65; Mo(s) -1.69 -2.13 0.06; Mo(s) -0.74 2.38 0.07; Mo(s) 2.54 -0.58 0.12; Mo(s) 3.39 -3.04 -1.59; Mo(s) 1.71 -4.95 0.04"}}, "run_times": ["a search for a fragment's poses with the learned potential PET-MAD (87 atoms): 423 s on 16 vCPUs (Intel Xeon).", "a search for a step's saddles with the learned potential PET-MAD (87 atoms): 520 s on 16 vCPUs (AMD EPYC).", "rev-vdW-DF2 search for a saddle and its ends in our DFT code, with the learned potential PET-MAD choosing the steps, 3 runs (87 atoms): 545 to 962 s each on 16 vCPUs (AMD EPYC, Intel Xeon).", "rev-vdW-DF2 relaxation of a slab in our DFT code (84 atoms): 71 s on 16 vCPUs (Intel Xeon).", "rev-vdW-DF2 single point on a slab in our DFT code, with a search for lower electronic states, 3 runs (84 to 87 atoms): 55 to 929 s each on 16 vCPUs (AMD EPYC, Intel Xeon).", "r²SCAN+rVV10 single point on a slab in our DFT code, with a search for lower electronic states, 2 runs (84 to 87 atoms): 183 to 334 s each on 16 vCPUs (AMD EPYC).", "optB88-vdW single point on a slab in our DFT code, with a search for lower electronic states, 2 runs (84 to 87 atoms): 81 to 167 s each on 16 vCPUs (AMD EPYC, Intel Xeon).", "RPBE single point on a slab in our DFT code, with a search for lower electronic states, 2 runs (84 to 87 atoms): 168 to 235 s each on 16 vCPUs (Intel Xeon).", "searches for saddles and their ends with a learned potential, and not DFT (87 atoms): 32 s on one shared H100.", "rev-vdW-DF2 force constants of an adsorbate by finite differences in our DFT code (87 atoms): 636 s on 16 vCPUs (AMD EPYC)."]}